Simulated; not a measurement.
{"formula": "Y5Ni2Zn", "space_group": "I4/mcm", "property": "plasma frequency and Fermi velocity", "method": {"name": "r²SCAN", "program": "The DFT code and BoltzTraP2 26.3.1", "known_error": "In our tests on 28 metals, its plasma frequencies missed the measured ones by 13% in the median and were mostly too high, most of all in the magnets Fe and FeSn, at 1.7 and 2.6 times the measured."}, "notes": ["BoltzTraP2 interpolated the bands from 905 irreducible k-points. The sums over the Fermi surface are at 300 K, without spin–orbit coupling. The plasma frequency is Drude's, unscreened. All electrons are taken to have one mean free path λ, which isn't calculated. Correlations that make electrons heavier are left out.", "These are the figures of the magnetic order that is given, and can change much with that order."], "caution": "The crystal's structure or ground state is in some doubt; see the notes after the results.", "values": {"plasma_frequency_eV": 2.0, "rms_fermi_velocity_1e5_m_per_s": 1.96, "resistivity_times_mean_free_path_1e-16_ohm_m2": 27.1, "lowest_plasma_frequency_eV": 1.89, "highest_plasma_frequency_eV": 2.05, "resistivity_times_mean_free_path_along_best_axis_1e-16_ohm_m2": 26.7, "resistivity_times_mean_free_path_along_worst_axis_1e-16_ohm_m2": 27.9, "spin_polarisation_of_current_percent": -5}, "structure": {"cell": {"a": 7.652, "c": 12.96}, "sites": [["Y", "4c", 0, 0, 0], ["Y", "16l", 0.1615, 0.6615, 0.1382], ["Ni", "8h", 0.3749, 0.8749, 0], ["Zn", "4a", 0, 0, 0.25]], "relaxed_in": "r²SCAN", "starting_structure": "a calculated one from the Alexandria database"}, "ground_state": {"method": "r²SCAN", "program": "dft", "energy_above_hull_meV_per_atom": 26, "magnetic_order": "ferromagnetic", "kind_of_order_is_decided_in_this_method": false}, "notes_on_the_results": {"notes": ["The plasma frequency is 2.05 eV in the ab plane and 1.89 along c, with a root mean square of 2.00.", "The resistivity times λ is 26.7 × 10⁻¹⁶ Ω m² in the ab plane and 27.9 along c, with a harmonic mean of 27.1.", "The mean plasma frequency is 1.38 eV for the majority spin and 1.45 eV for the minority spin, which add in squares. In these sums the two spins have 0.43 and 0.52 states per eV and atom, with root-mean-square velocities of 2.00 and 1.92 × 10⁵ m/s. With one relaxation time, the current's spin polarisation is 5%, in favour of the minority spin.", "The remaining notes are on the crystal's structure and ground state.", "The magnetic order is undecided, since the lowest states are too close to rank with confidence. DFT often gives a metal weak moments that the real one lacks, so this one's may not be real."]}, "run_times": {"this_property": ["r²SCAN single point with band energies, 10 runs (16 atoms, 245 k-points, spin-polarised): from 28 s (bands at 27 k-points) to 1.9 min (bands at 320 k-points) on 16 vCPUs (AMD EPYC), summing to 15 min.", "BoltzTraP2, band interpolation and Boltzmann transport, 5 runs (16 atoms): from 4 s (22 bands, 27 irreducible k-points) to 14 s (23 bands, 905 irreducible k-points) on 4 vCPUs (AMD EPYC), summing to 34 s.", "Together these used 3.9 vCPU-hours."]}}